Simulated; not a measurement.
{"formula": "MgZr3Rh4", "space_group": "R-3m", "property": "relaxed structure and formation energy", "method": {"name": "r²SCAN", "program": "dft", "known_error": "On alloys and other crystals with few anions or none in our tests, it missed measured formation enthalpies by 0.05 eV per atom and volumes by 1.5% on average. Its competing phases and elements may have used any of our builds. Put on one zero, their energies agreed within 0.13 meV per atom in nine of ten, but about one magnetic run in fifty ended in another state."}, "notes": ["A learned potential took the relaxation's first steps, and DFT finished it. No distortion of lower symmetry was looked for, except any that an order of spins or orbitals brings, so the crystal may be unstable against one.", "The hull is built from a list of measured and predicted phases of these elements, in the same method. Most of those were relaxed by a learned potential and then loosely by DFT, which in a few left the potential's cell as it was.", "In our tests the cohesive energies of 22 transition metals missed by 0.4 eV per atom on average, and a compound carries its elements' errors in proportion.", "The states at the Fermi level are averaged over about 0.1 eV.", "A label such as Zr1 counts that element's sites, in the structure's order.", "The formation energy is relative to hcp Mg, ω-Zr (lower in r²SCAN than its usual form) and fcc Rh.", "Our list of phases has no other structure of this formula, so none was compared."], "caution": "Some of these results are doubtful; see the notes after them.", "structure": {"cell": {"a": 4.595, "c": 22.468}, "sites": [["Mg", "3a", 0, 0, 0], ["Zr", "3b", 0, 0, 0.5], ["Zr", "6c", 0, 0, 0.2553], ["Rh", "6c", 0, 0, 0.1287], ["Rh", "6c", 0, 0, 0.3791]], "relaxed_in": "r²SCAN", "before_relaxation": {"source": "a calculated one from the Alexandria database", "space_group": "R-3m", "cell": {"a": 4.626, "c": 22.613}, "sites": [["Mg", "3a", 0, 0, 0], ["Zr", "3b", 0, 0, 0.5], ["Zr", "6c", 0, 0, 0.2551], ["Rh", "6c", 0, 0, 0.1287], ["Rh", "6c", 0, 0, 0.3787]]}}, "values": {"formation_energy_eV_per_atom": -0.823, "energy_above_hull_meV_per_atom": 37, "cohesive_energy_eV_per_atom": 5.89, "band_gap_eV": 0.0, "states_at_fermi_level_per_eV_per_atom": 0.76, "unenhanced_sommerfeld_coefficient_mJ_per_K2_per_mol_of_atoms": 1.79, "density_g_per_cm3": 8.6, "volume_Å3_per_atom": 17.12, "magnetic_order": "none", "dimensions_of_bonding": 3, "is_polar": false, "nearest_neighbours_Å": {"Zr–Rh": 2.72, "Mg–Rh": 2.85}, "neighbours": {"Mg": "8 Rh (6 at 2.85 and 2 at 2.89 Å) and 6 Zr at 3.18 Å", "Zr1": "8 Rh (2 at 2.72 and 6 at 2.79 Å) and 6 Zr at 3.32 Å", "Zr2": "8 Rh at 2.75 to 2.89 Å, 3 Mg at 3.18 Å and 3 Zr at 3.32 Å", "Rh1": "7 Zr (3 at 2.79, 1 at 2.85 and 3 at 2.89 Å), 1 Mg at 2.89 Å and 6 Rh (3 at 3.15 and 3 at 3.24 Å)", "Rh2": "5 Zr (1 at 2.72, 3 at 2.75 and 1 at 2.78 Å), 3 Mg at 2.85 Å and 3 Rh at 3.24 Å"}, "lowest_mixture_of_other_formulas": [{"formula": "ZrRh", "space_group": "Pnma", "share_of_atoms": 0.5, "formation_energy_eV_per_atom": -0.871, "structure_is_from": "the Materials Project"}, {"formula": "MgZrRh2", "space_group": "Fm-3m", "share_of_atoms": 0.5, "formation_energy_eV_per_atom": -0.85, "structure_is_from": "the Materials Project"}], "energy_above_that_mixture_meV_per_atom": 37}, "notes_on_the_results": {"notes": ["In a separate calculation of its elastic constants at 0 K, a strain lowered the structure's energy, so it came out mechanically unstable. These values are for it undistorted.", "No lower state came from starting with parallel or opposed spins."]}, "run_times": {"relaxation_and_ground_state": ["The learned potential PET-MAD, first guess at the structure, which DFT may not use (8 atoms): 11 s on 4 vCPUs (AMD EPYC).", "r²SCAN single point, 11 runs: from 7 s (8 atoms, 64 k-points, spin-polarised) to 23 s (16 atoms, 128 k-points, spin-polarised, light settings) on 4 vCPUs, summing to 2.4 min.", "r²SCAN relaxation (8 atoms, 256 k-points, 5 steps): 9 s on 4 vCPUs (AMD EPYC).", "r²SCAN relaxation (8 atoms, 864 k-points, 4 steps): 6 s on 16 vCPUs (AMD EPYC).", "r²SCAN single point with band energies (8 atoms, 392 k-points, bands at 154 k-points): 13 s on 4 vCPUs (AMD EPYC).", "Together these used 13 vCPU-minutes."]}}